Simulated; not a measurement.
{"formula": "IrSbS4", "space_group": "C2/m", "property": "Mössbauer parameters", "of": {"nucleus": "193Ir"}, "method": {"name": "r²SCAN+rVV10", "program": "dft", "known_error": "These runs use's own PAW data, which differ from the ground state's."}, "notes": ["Spin–orbit coupling is left out, which can move the gradients at and beside Ir and Sb. In our tests it moved some heavy elements' by next to nothing, and Bi's in Bi₂Se₃ by over half.", "Where the asymmetry is near 1, the signs and Vzz's axis say little.", "The remaining notes are on the crystal's structure and ground state.", "The gap in r²SCAN+rVV10 is typically 20 to 30% too narrow, by our tests."], "values": {"sites": {"Ir": {"isomer_shift_mm_per_s": -0.64, "quadrupole_splitting_mm_per_s": -0.89, "Vzz_1e21_V_per_m2": -5.11, "asymmetry": 0.92, "Vzz_axis": "along b"}}}, "structure": {"cell": {"a": 12.655, "b": 3.603, "c": 6.203, "beta": 117.77}, "sites": [["Ir", "2a", 0, 0, 0], ["Sb", "2d", 0, 0.5, 0.5], ["S", "4i", 0.1238, 0, 0.8083], ["S", "4i", 0.3874, 0, 0.7421]], "relaxed_in": "r²SCAN+rVV10", "starting_structure": "a calculated one from the Alexandria database"}, "ground_state": {"method": "r²SCAN+rVV10", "program": "dft", "energy_above_hull_meV_per_atom": 0, "magnetic_order": "none"}, "notes_on_the_results": {"notes": ["The parameters are for atoms at rest. Velocities are for the γ ray of 73 keV. The splitting has the sign of eQVzz, for the ground level's tabulated quadrupole moment Q of +751 mb (Stone, IAEA, INDC(NDS)-0833, 2021).", "By Löwdin's projections in the DFT code, Ir's d orbitals hold 7.79 electrons, and dxy + dx²−y² − (dxz + dyz)/2 − dz² is +0.05, with z along the axis of Vzz. These counts move charge from anions to cations, so they compare only between sites with like neighbours, and to about 0.03 electron. A positive imbalance makes Vzz more positive, but uneven p orbitals, which aren't counted, often outweigh it.", "The isomer shift is against Ir metal, from the density at the nucleus by a straight line that is fitted to the measured shifts of 7 sites. So few sites make the known error itself unsure, and five of them are complex ions, which we calculated in salts of our own choice."]}, "run_times": {"this_property": ["r²SCAN+rVV10 single point with electric field gradients (6 atoms, 324 k-points): 25 s on 4 vCPUs (Intel Xeon).", "r²SCAN+rVV10 single point (6 atoms, 324 k-points): 19 s on 4 vCPUs (Intel Xeon).", "Together these used 2.9 vCPU-minutes."]}}